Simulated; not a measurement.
{"formula": "Rb2ZrF6", "space_group": "P-3m1", "property": "a first look at the phonon spectrum and its stability", "method": {"name": "harmonic phonons in a learned potential, starting from the crystal as relaxed in r²SCAN", "program": "the learned potential PET-OMat", "settings": {"potential": "PET-OMat"}, "run_in": "PET-OMat", "by_quantity": ["highest phonon at Γ without LO–TO splitting: PET-OMat, harmonic, on a structure that the potential relaxed and DFT didn't"], "in_general": "The potential, and not DFT, relaxes the crystal. Force constants come from moving each atom in a supercell. A potential has no electric fields or spins, so the LO–TO splitting is missing. In PET-MAD, 14 of 217 non-magnetic crystals known at room temperature have imaginary modes, and nine in ten of the stable ones' entropies lie within 8% of measured ones (CRC Handbook; Robie and Hemingway, 1995). The potential gives the forces, and no DFT is run. Our own scripts relax the crystal, and find the force constants and frequencies at the calculated wavevectors. phonopy interpolates, and the scripts sum over its modes.", "caveats": ["Dispersion: every mode's frequency in cm⁻¹ along three lines from Γ, in the reciprocal axes of the conventional cell, up to the wave that doubles the primitive cell. A point with * is interpolated. A mode with * that lies below the lowest calculated one may be the interpolation's own error."]}, "notes": ["Dispersion: every mode's frequency in cm⁻¹ along three lines from Γ, in the reciprocal axes of the conventional cell, up to the wave that doubles the primitive cell. A point with * is interpolated. A mode with * that lies below the lowest calculated one may be the interpolation's own error."], "caution": "Some of these results are doubtful; see the notes after them.", "structure": {"cell": {"a": 6.127, "c": 4.768}, "sites": [["Rb", "2d", "1/3", "2/3", 0.302], ["Zr", "1a", 0, 0, 0], ["F", "6i", 0.1592, 0.8408, 0.7694]], "relaxed_in": "r²SCAN", "starting_structure": "a measured one from the Crystallography Open Database"}, "values": {"has_no_imaginary_phonon_by_a_learned_potential": null, "lowest_optical_phonon_at_Γ_(negative_if_imaginary)_by_a_learned_potential_in_cm⁻¹": -6, "highest_phonon_at_Γ_without_the_LO_shift_by_a_learned_potential_in_cm⁻¹": 555, "lowest_phonon_among_the_waves_that_double_the_cell_(negative_if_imaginary)_by_a_learned_potential_in_cm⁻¹": 36, "most_imaginary_phonon_(negative_or_0_if_there_is_none)_by_a_learned_potential_in_cm⁻¹": null, "top_of_the_phonon_spectrum_by_a_learned_potential_in_cm⁻¹": 564, "mean_phonon_frequency_by_a_learned_potential_in_cm⁻¹": null, "ratio_of_the_lowest_phonon_gap's_upper_edge_to_its_lower_(1_if_there_is_no_gap)_by_a_learned_potential": null, "zero-point_energy_by_a_learned_potential_in_meV_per_atom": null, "vibrational_entropy_at_298_K_by_a_learned_potential_in_J/(K·mol_of_atoms)": null, "harmonic_heat_capacity_at_298_K_by_a_learned_potential_in_J/(K·mol_of_atoms)": null}, "notes_on_the_results": {"notes": ["Harmonic phonons in the learned potential PET-OMat, which learned PBE, from moving each atom in a supercell at least 12 Å across. The potential itself relaxed the crystal, to 18.56 Å³ per atom, and every value here is for that structure, which DFT didn't relax. The potential has no electric fields, so a polar insulator's LO–TO splitting is missing, and the top of its spectrum may be too low.", "Stability: not settled. The lowest mode is 6i cm⁻¹ at Γ. That is within the calculation's noise of zero. It has 100% of its kinetic energy on F, and moves the atoms mostly perpendicular to c. F moves furthest.", "At Γ the optical modes are at 6i, 61 (×2), 61, 72 (×2), 82, 91 (×2), 133 (×2), 135, 168, 209 (×2), 224 (×2), 242, 444 (×2), 472, 480 (×2) and 555 cm⁻¹. The whole spectrum's top is 564 cm⁻¹.", "On the zone's boundary, where a wave doubles the cell, the lowest mode at each point is 36 cm⁻¹ at M, 44 cm⁻¹ at L and 51 cm⁻¹ at A.", "The following don't count as values, since they need every mode to be real, which is in doubt. With every imaginary mode taken as a real one of the same size, the sums over the zone give a mean frequency of 201 cm⁻¹, a zero-point energy of 37.3 meV per atom, and at 298 K an entropy of 36.0 and a heat capacity of 22.3 J/(K·mol of atoms). The lowest gap in the spectrum runs from 244 to 442 cm⁻¹.", "Along (ζ, 0, 0), ζ = 0: 6i, 0 (×3), 61 (×2), 61, 72 (×2), 82, 91 (×2), 133 (×2), 135, 168, 209 (×2), 224 (×2), 242, 444 (×2), 472, 480 (×2), 555; ζ = 1/24*: 7i, 4, 9, 9, 60, 61, 63, 71, 72, 82, 92 (×2), 133, 133, 136, 168, 209, 209, 224, 224, 242, 444, 444, 472, 480, 480, 555; ζ = 1/4*: 22, 28, 37, 49, 57, 59, 67, 68, 79, 84, 92, 101, 130, 138, 143, 163, 207, 214, 222, 231, 241, 443, 447, 469, 481, 509, 563; ζ = 1/2: 36, 44, 48, 51, 52, 56, 71, 81, 84, 87, 91, 105, 126, 141, 151, 160, 212, 213, 231, 232, 235, 442, 452, 464, 483, 553, 555.", "Along (ζ, ζ, 0), ζ = 0: as above; ζ = 1/3*: 36, 44, 53 (×2), 59, 73 (×2), 75 (×2), 89 (×2), 105, 135 (×2), 155, 159, 208 (×2), 235, 235 (×2), 447 (×2), 450, 530 (×2), 555; ζ = 1/2: 36, 44, 48, 51, 52, 56, 71, 81, 84, 87, 91, 105, 126, 141, 151, 160, 212, 213, 231, 232, 235, 442, 452, 464, 483, 553, 555.", "Along (0, 0, ζ), ζ = 0: as above; ζ = 1/4: 25 (×2), 35, 46, 53 (×2), 70 (×2), 82, 90 (×2), 93, 118 (×2), 131, 212 (×2), 212, 229 (×2), 236, 445 (×2), 475 (×2), 534, 555; ζ = 1/2: 51 (×2), 53, 54 (×2), 60 (×2), 79, 79, 83, 86 (×2), 97 (×2), 126, 214 (×2), 220, 225, 233 (×2), 447 (×2), 470 (×2), 537, 557."], "on_the_method": {"caveats": ["Stability: not settled.", "The following don't count as values, since they need every mode to be real, which is in doubt. With every imaginary mode taken as a real one of the same size, the sums over the zone give a mean frequency of 201 cm⁻¹, a zero-point energy of 37.3 meV per atom, and at 298 K an entropy of 36.0 and a heat capacity of 22.3 J/(K·mol of atoms)."]}}, "run_times": {"this_calculation": ["The learned potential PET-OMat, relaxation, and finite-displacement phonons in a supercell (144 atoms, 54 displacements): 25 s on 4 vCPUs (AMD EPYC).", "phonopy, phonon spectrum and thermal properties from given force constants (9 atoms): 2 s on 4 vCPUs (AMD EPYC).", "phonopy, phonon dispersion from given force constants (9 atoms): 1 s on 4 vCPUs (AMD EPYC).", "Together these used 1.9 vCPU-minutes."]}}